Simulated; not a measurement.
{"formula": "GeSb2Te4", "space_group": "R3m", "property": "point defect", "of": {"defect": "Ga on Ge's site"}, "method": {"name": "r²SCAN+rVV10 supercell at one k-point, searched from several starting structures in PBEsol, corrected for its size, and set against HSE06's band edges", "program": "VASP 6.6.1, with our DFT code for the band edges and the permittivity, and pydefect 0.10.1 for the correction", "known_error": "Twenty donors' levels were 0.15 eV from measured ones on average, but the seven deeper than 0.1 eV were 0.4 off and the worst 1.4; formation energies were 0.5 eV off for Schottky and Frenkel pairs, nearly all in halides, and a like calculation of neutral oxygen vacancies was 0.8 eV off."}, "notes": ["Charges from +1 to −1 were calculated, in a supercell of 49 atoms whose images lie 11.2 Å apart. There, at one mean-value k-point, away from Γ, VASP relaxed nine defect structures with PBEsol, and then, with r²SCAN+rVV10, the best at each charge that the defect held. A relaxation stops, often at its first step in the second functional, once it is predicted to gain under 4 meV more in the first or 8 meV in the second, and that gain is counted. One that runs out of steps may have up to 50 meV left. The size correction (after Kumagai and Oba) uses a static permittivity of 23 to 141 by axis, from our DFT code's perturbation theory with r²SCAN. That functional gives this crystal a direct gap of only 0.33 eV, so the permittivity is a rough one, from a coarse k-mesh that avoids the points of high symmetry.", "The remaining notes are on the crystal's structure and ground state.", "Without spin–orbit coupling, a narrow gap in r²SCAN+rVV10 of a compound of Sb, Te, Hg or Tl can be too wide as well as too narrow.", "With spin–orbit coupling a gap in r²SCAN+rVV10 is usually too narrow, so it needn't be nearer the real one than the gap without."], "caution": "Some of these results are doubtful; see the notes after them.", "structure": {"cell": {"a": 4.223, "c": 42.779}, "sites": [["Ge", "3a", 0, 0, 0], ["Sb", "3a", 0, 0, 0.2422], ["Sb", "3a", 0, 0, 0.4816], ["Te", "3a", 0, 0, 0.1081], ["Te", "3a", 0, 0, 0.3663], ["Te", "3a", 0, 0, 0.6164], ["Te", "3a", 0, 0, 0.8624]], "relaxed_in": "r²SCAN+rVV10", "starting_structure": "a calculated one from the Materials Project"}, "values": {"host_band_gap_eV": 0.4, "stable_charges": [1, -1], "further_charges_may_be_stable": true, "transition_levels": [{"charges": "+1/-1", "above_valence_band_eV": 0.04, "below_conduction_band_eV": 0.36}], "formation_energy_with_fermi_level_at_valence_band_top_eV": {"+1": 0.46, "0": 0.53, "-1": 0.53}, "formation_energy_with_fermi_level_in_mid_gap_eV": 0.33, "growth_for_these_energies": {"favours_the_defect": "most", "chemical_potentials_from_elements_at_0_K_eV": {"Ga": -0.74, "Ge": 0.0}, "in_equilibrium_with": ["the phases into which the crystal would decompose, in its place", "elemental Ge", "solid GeSbTe₃ (structure by analogy)", "solid GeSb₆Te₁₀ (structure by analogy)", "solid Ga₂Te₃ from the Materials Project"]}}, "ground_state": {"method": "r²SCAN+rVV10", "program": "our DFT code", "energy_above_hull_meV_per_atom": 17, "magnetic_order": "none"}, "notes_on_the_results": {"notes": ["Aligned by the mean electrostatic potential, HSE06's valence-band top lies 0.06 eV below r²SCAN+rVV10's, and its conduction-band bottom 0.08 eV above r²SCAN+rVV10's, whose gap is 0.26 eV with the supercell's settings. Spin–orbit coupling is left out, and may narrow that gap by up to a few tenths of an eV. Unless it is said below, a deep level stays put while those edges move, so its depth changes by that edge's shift.", "The level (+1/−1) takes more than one electron at once, but there the charge 0 lies 0.03 eV higher, so near that a negative U isn't shown.", "At a charge of −1, it has 6 Te at 2.85 to 3.34 Å, where Ge had 6 Te at 2.82 to 3.25 Å. At a charge of +1, it has 3 Te at 2.64 Å, where Ge had 6 Te at 2.82 to 3.25 Å (of which 3 Te are now 3.49 to 3.79 Å away), and lies 0.6 Å off the site.", "These energies put the crystal 17 meV per atom above its competing phases of other formulas, which is within the functional's error, so it is taken as level with them, which narrows the chemical potentials' range or fixes them.", "The level (+1/−1) lies so near the valence-band top that the charge +1 may not be stable. Only the nearest neighbours are listed, so longer bonds may be left out.", "The remaining notes are on the crystal's structure and ground state.", "The crystal's relaxation moved far from the starting structure.", "Another structure of this formula, one from Alexandria in space group R-3m, lies 9 meV per atom below the crystal."]}, "run_times": {"this_property": ["Our DFT code, r²SCAN single point, 2 runs (7 atoms): 5 s (49 k-points) and 11 s (196 k-points) on 4 vCPUs (AMD EPYC).", "Our DFT code, r²SCAN single point with band energies, 7 runs (7 atoms): from 9 s (100 k-points, bands at 4 k-points) to 18 s (121 k-points, bands at 88 k-points) on 4 vCPUs (AMD EPYC), summing to 84 s.", "Our DFT code, HSE06 single point with band energies, 2 runs (7 atoms, 100 k-points): 30 min (bands at 3 k-points) and 34 min (bands at 5 k-points) on 16 vCPUs (AMD EPYC).", "Our DFT code, r²SCAN DFPT permittivity and Born charges with their ground state (7 atoms, 49 k-points): 7.0 min on 4 vCPUs (AMD EPYC).", "Our DFT code, r²SCAN DFPT Γ-point phonons with their ground state (7 atoms, 49 k-points): 7.3 min on 16 vCPUs (AMD EPYC).", "pydefect, finite-size charge corrections, 8 runs: 2 to 3 s each on 4 vCPUs (AMD EPYC), summing to 22 s.", "Its runs, timed or not, include those on the perfect crystal, and any on an element, but not those behind its hull of competing phases."]}}